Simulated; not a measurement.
{"formula": "LaNi2Pt", "space_group": "R-3m", "property": "magnetic ground state among collinear orders", "method": {"name": "r²SCAN", "program": "dft", "known_error": "On metals of V to Ni other than oxides and halides in our tests, it told rightly whether a magnet has a net moment or is an antiferromagnet in 82 of 96, made strong magnets' net moments 14% too large on average, and gave moments to 13 of 22 that have no magnetic order. Its competing phases and elements may have used any of our builds. Put on one zero, their energies agreed within 0.13 meV per atom in nine of ten, but about one magnetic run in fifty ended in another state."}, "notes": ["The moments are spins alone, and a site's is that within a sphere whose radius is about 0.4 of its atom's shortest bond.", "A label such as La2 counts that element's sites, in the structure's order.", "The values with spin–orbit coupling rest on a further run, with no atom moved and the spins started along c. All the others leave it out.", "Moments that are too large can reverse the polarisation's sign, as they do in iron.", "In our tests r²SCAN made most magnetic metals' net moments too large, a few by over half. A weak moment can be several times too large, and even a large one may not be real."], "caution": "Some of these results are doubtful; see the notes after them.", "structure": {"cell": {"a": 5.184, "c": 25.697}, "sites": [["La", "3a", 0, 0, 0], ["La", "6c", 0, 0, 0.1369], ["Ni", "18h", 0.1649, 0.8351, 0.2511], ["Pt", "3b", 0, 0, 0.5], ["Pt", "6c", 0, 0, 0.3327]], "relaxed_in": "r²SCAN", "starting_structure": "a calculated one from the Open Quantum Materials Database"}, "values": {"magnetic_order": "ferromagnetic", "kind_of_order_is_decided_in_this_method": true, "net_moment_μB_per_formula_unit": 0.43, "magnetisation_T": 0.075, "site_moments_μB": {"La2": -0.05, "Ni": 0.27, "Pt2": 0.08}, "spin_polarisation_at_fermi_level_percent": -44, "with_spin_orbit": {"sizes_of_spin_moments_μB": {"Ni": 0.26}, "net_spin_moment_μB_per_formula_unit": 0.41}, "without_it_on_the_same_k_points": {"sizes_of_spin_moments_μB": {"Ni": 0.26}, "net_spin_moment_μB_per_formula_unit": 0.42}, "list_of_orders": [{"order": "parallel spins", "energy_meV_per_magnetic_atom": 0}, {"order": "spins opposed in all of the Ni–Ni pairs at 4.60 Å", "energy_meV_per_magnetic_atom": 4.8}, {"order": "no moments", "energy_meV_per_magnetic_atom": 7.8}]}, "ground_state": {"method": "r²SCAN", "program": "dft", "energy_above_hull_meV_per_atom": 112}, "notes_on_the_results": {"notes": ["By their coarse meshes of k-points, the list's energies can be several meV off.", "The polarisation is averaged over about 0.1 eV, and is negative since it favours the minority spin.", "DFT often gives a metal weak moments that the real one lacks, so this one's may not be real.", "This is the lowest state found from 13 collinear starts. The list's distances and energies, per Ni, are from rougher runs with fewer k-points, on the structure relaxed from parallel spins. With the full k-points, and relaxed only where that promised a gain, the best other state lies 4.8 meV per Ni higher."]}}